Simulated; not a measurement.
{"formula": "WMo3Se8", "space_group": "P-6m2", "property": "large polarons", "method": {"name": "r²SCAN+rVV10, by Fröhlich's model and Feynman's solution of it, from the band masses, the Born charges and the vibrations at Γ, with the response to a field in r²SCAN", "program": "dft", "known_error": "In our tests on six simple semiconductors and halides, the electrons' coupling lay within 20% of the value that follows from measurements in five (listed by Devreese, arXiv:cond-mat/0004497) and was half of it in CuCl (whose measured phonon we took from memory), and holes, edges of d or f bands and compounds of Pb, Bi or Po weren't tested."}, "notes": ["Spin–orbit coupling is left out. Where the edge is made of the p, d or f levels of W or Se, it can change a mass severalfold, and the other values change with the mass.", "Masses are in electron masses, at the polar phonons' energy from each band edge, and α is the Fröhlich coupling. The model leaves out short-range forces, which can trap a carrier whatever its α.", "Here k is in the reciprocal vectors of the cell that is given."], "caution": "Some of these results are doubtful; see the notes after them.", "structure": {"cell": {"a": 3.304, "c": 26.215}, "sites": [["W", "1a", 0, 0, 0], ["Mo", "1b", 0, 0, 0.5], ["Mo", "2h", "1/3", "2/3", 0.2502], ["Se", "2g", 0, 0, 0.187], ["Se", "2g", 0, 0, 0.3135], ["Se", "2h", "1/3", "2/3", 0.0635], ["Se", "2h", "1/3", "2/3", 0.4368]], "relaxed_in": "r²SCAN+rVV10", "starting_structure": "an ordered model of a disordered alloy, made by putting other elements into a structure from the Materials Project or the Crystallography Open Database and relaxing it with the learned potential PET-OMat"}, "values": {"electron_frohlich_coupling": 0.024, "electron_polaron_binding_meV": 0.85, "electron_polaron_mass_m_e": 0.61, "hole_frohlich_coupling": null, "hole_polaron_binding_meV": null, "hole_polaron_mass_m_e": null, "mean_longitudinal_polar_phonon_meV": 36}, "ground_state": {"method": "r²SCAN+rVV10", "program": "dft", "energy_above_hull_meV_per_atom": 0, "magnetic_order": "none"}, "notes_on_the_results": {"notes": ["ε∞ is 12.59 and ε₀ is 12.8, and 1/ε∞ − 1/ε₀, as a mean over directions, is 0.00156. The longitudinal polar modes that screen most lie between 36 and 44 meV.", "Electrons, at a point near k = (0.18, 0.18, 0): the conductivity mass is 0.61, and α uses ⟨√m⟩² = 0.61. Summed over the polar modes, α is 0.02, and with a mean phonon of 36 meV the length √(ħ/2mω) is 13.2 Å. The polaron is bound by 0.85 meV, and its mass is 0.61. Another valley at K, 0.14 eV further from the gap, is left out.", "Holes, at Γ: the conductivity mass is 0.11, and α uses ⟨√m⟩² = 1.4. Summed over the polar modes, α is 0.04, and with a mean phonon of 36 meV the length √(ħ/2mω) is 8.7 Å. The polaron is bound by 1.3 meV, and its mass is 0.11. With the band's anisotropy, the coupling is taken to add to the polaron's mass as α = 0.01 would in a round band. By direction and band, the masses run from about 0.82 to 20 or more, so one mass stands for them only roughly. None of these numbers for the holes counts as a value, since in some directions their band turns back short of the energy at which its mass is fitted, which can make the conductivity mass several times too light.", "The lowest vibration at Γ, at 16 cm⁻¹, is too near zero to tell whether the crystal would distort.", "With so narrow a calculated gap, ε∞ and a light band's mass can be far off, and the polarons' values with them.", "The remaining notes are on the crystal's structure and ground state.", "At its size, the gap in r²SCAN+rVV10 is typically 20 to 40% too narrow, by our tests, and can be under half the real one."]}, "run_times": {"this_property": ["r²SCAN+rVV10 finite-difference Γ-point phonons with their ground state (12 atoms, 200 k-points): 2.4 min on 16 vCPUs (AMD EPYC).", "r²SCAN DFPT permittivity and Born charges with their ground state (12 atoms, 200 k-points, 200-point k-mesh for the density and further k-points of its own for the field's response): 38 s on 16 vCPUs (AMD EPYC).", "r²SCAN+rVV10 single point with band energies, 2 runs (12 atoms, 200 k-points): 13 s (bands at 42 k-points) and 20 s (bands at 99 k-points) on 16 vCPUs (AMD EPYC).", "r²SCAN+rVV10 single point with band energies, 3 runs (12 atoms, 200 k-points): from 20 s (bands at 11 k-points) to 26 s (bands at 10 k-points) on 4 vCPUs (AMD EPYC), summing to 72 s.", "Together these used 61 vCPU-minutes."]}}